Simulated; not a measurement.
{"material": "A free film of polar orthorhombic (Pca2₁) ZrO2 with (110) faces, 8 layers of cations thick, at its crystal's own lattice, with 3 × (HCl taken up) on each face of the cell", "series": ["A free film of polar orthorhombic (Pca2₁) ZrO2 with (110) faces, 8 layers of cations thick, at its crystal's own lattice, with both faces ended alike. What changes is the ending.", "A free film of a compound in the phase polar orthorhombic (Pca2₁) with (110) faces, 8 layers of cations thick, at its crystal's own lattice, with 3 × (HCl taken up) on each face of the cell. What changes is the compound.", "A free film of ZrO2 with faces that come from the fluorite cube's {110}, 8 layers of cations thick, at its crystal's own lattice, with 3 × (HCl taken up) on each face of the cell. What changes is the phase and its face.", "A free film of polar orthorhombic (Pca2₁) ZrO2 with (110) faces, 8 layers of cations thick, at its crystal's own lattice, with n × (HCl taken up) on each face of the cell. What changes is the number n."], "method": "Plane-wave PAW DFT in VASP 6.6.1, with static nuclei and a 600 eV cutoff, on a neutral periodic film of Zr16O32Cl6H6 with 14 Å of vacuum and a dipole correction. It was cut from the crystal's r²SCAN+rVV10 structure (indexed on a cell of 5.273, 5.062 and 5.085 Å at 90.0°, 90.0° and 90.0°), with a face of 5.085 × 7.310 Å at 90.0°. Energies are on a 2×1 k-mesh that is shifted off Γ. Levels are on a 2×2 one with Γ, which can miss a band's edge, and so are HSE06's energies, as differences from r²SCAN+rVV10's. One-shot HSE06 is HSE06's energy and levels on r²SCAN+rVV10's orbitals, without self-consistency. There is no vibrational energy, substrate or electrode. The learned potential PET-MAD, with an electrostatic term of ours, relaxed 579 arrangements of a face on 1 cut of the crystal, with the inside held, and then 47 whole films. It also relaxed 2 starts made from the forms that like films take at another thickness or strain, in a smaller cell or in a like compound. With steps from PET-MAD, r²SCAN+rVV10 relaxed 3 structures, and this is the lowest that keeps the phase. The others ended +0.10 and +0.13 eV from it. No larger cell was searched, and no other phase unless this film or a like one fell into it. Every atom was free, with no symmetry. The other functionals' values are single points on that structure and on its crystal's. By our own marks, a film keeps its phase if at most a twentieth of its middle layers' bonds break, as few are new, and as vectors they lie within 0.35 Å of the crystal's on average. A bond that moves by over 1.2 Å counts as broken.", "known_errors": ["We have no measured energy for this sort of ending.", "The crystals' ionisation energies in HSE06, one-shot or self-consistent, against 9 from photoemission on oxides and GaN: 7% off on average (our mark is 10%), and 3 are too large in size; the changes between them are 71% off (mark 50%), and 24 of 27 go the right way. This missed our marks.", "A search with twice the effort, from another seed, found a lower form, by over 0.02 J/m², in 3 of 34 films with an ending or moved ions that keep their phase. The largest gain was 0.09 J/m², or 8% of their mean surface energy.", "The records give the forms so found, but a film with no such start may have missed as much.", "With hydrogen on the faces, the levels depend on which of several nearly tied arrangements is lowest. In 33 of our first 94 watered films with several forms, those within 0.1 eV of each other differed by over 0.5 eV in the vacuum's step, and by up to 1.9 eV, or 30% of an ionisation energy.", "In PBEsol, Quantum ESPRESSO's energies for each area differ from VASP's by 1.1% on average, in 82 of our bare films.", "On average over the 319 of our bare ZrO2 films that had both, one-shot HSE06 differs from self-consistent HSE06 by 0.2% in the energy for each area, +0.05 eV (+0.6%) in the ionisation energy and +0.12 eV (+2.4%) in the gap."], "thickness_at_the_crystal's_density_nm": 1.46, "r²SCAN+rVV10_phase": "Of the 78 bonds that its middle has as cut, it has broken 0, and it has made 0 new. As vectors they lie 0.11 Å from the crystal's. The coordination there is 6.6. So it keeps its phase.", "energies": {"about": "The film's energy over that of its crystal and the gases, for the area of its two faces, so it's their mean. The cell takes up 6 HCl, as free molecules at 0 K.", "surface_energy_J_per_m2": {"r²SCAN+rVV10": -0.388, "r²SCAN": -0.364, "PBEsol": -0.424, "LDA": -0.697, "one-shot HSE06": -0.288}, "the_compound's_usual_phase": "monoclinic (P2₁/c)", "the_film's_energy_over_that_phase's_crystal_and_the_gases_meV_per_cation": {"r²SCAN+rVV10": -77.8, "r²SCAN": -55.7, "PBEsol": -70.8, "LDA": -162.1, "one-shot HSE06": -21.1}, "its_own_crystal's_part_of_that_meV_per_cation": {"r²SCAN+rVV10": 34.8, "r²SCAN": 50.0, "PBEsol": 52.3, "LDA": 40.1, "one-shot HSE06": 62.4}, "coverage": "8.07 × (HCl taken up) per nm²", "energy_of_the_change_from_the_bare_film_eV": {"for": "each (HCl taken up)", "r²SCAN+rVV10": -1.758, "r²SCAN": -1.561, "PBEsol": -1.509, "LDA": -1.871, "one-shot HSE06": -1.407, "methods_agree_on_the_sign": "yes"}}, "r²SCAN+rVV10_stress": {"about": "The film's stress beyond its crystal's, as the mean of its two faces. It's positive where a face would shrink, and x is along the cell's first axis.", "surface_stress_N_per_m": {"xx": -2.37, "yy": -1.55, "xy": 0.0}}, "r²SCAN+rVV10_polarisation": {"cations'_mean_shift_against_the_anions_along_x_y_and_the_normal_A": {"in_the_crystal": [-0.289, 0.0, 0.0], "in_the_film's_middle": [-0.256, 0.0, 0.0]}, "about_that_shift": "The film's is the crystal's, plus the mean change in each middle cation's offset from the centre of the 8 anions that are its nearest in the unstrained crystal.", "that_shift_in_the_middle_along_the_crystal's_as_percent_of_it": 89}, "levels_eV": {"the_top's_vacuum_over_the_bottom's": {"r²SCAN+rVV10": 0.01, "r²SCAN": 0.01, "PBEsol": 0.01, "LDA": 0.01}, "about_the_edges": "Against the vacuum beside each face. The film's own edges are its last filled and first empty levels, wherever in the film they lie. The crystal's edges are those of the bulk, placed by the mean potential at the middle layers' cations, so they leave out surface states and confinement.", "the_film's_own_edges": {"r²SCAN+rVV10": {"top": {"ionisation_energy": 8.22, "electron_affinity": 4.23}, "bottom": {"ionisation_energy": 8.22, "electron_affinity": 4.23}, "gap": 3.99}, "one-shot HSE06": {"top": {"ionisation_energy": 8.87, "electron_affinity": 3.78}, "bottom": {"ionisation_energy": 8.86, "electron_affinity": 3.77}, "gap": 5.09}}, "the_crystal's_edges": {"r²SCAN+rVV10": {"top": {"ionisation_energy": 8.66, "electron_affinity": 4.28}, "bottom": {"ionisation_energy": 8.66, "electron_affinity": 4.28}, "gap": 4.38}, "one-shot HSE06": {"top": {"ionisation_energy": 9.41, "electron_affinity": 3.8}, "bottom": {"ionisation_energy": 9.41, "electron_affinity": 3.8}, "gap": 5.61}}, "change_in_the_crystal's_ionisation_energy_from_the_bare_film_as_the_faces'_mean": {"r²SCAN+rVV10": 2.55, "one-shot HSE06": 2.56, "methods_agree_on_the_sign": "yes"}}, "r²SCAN+rVV10_structure": {"about": "Coordinations are Hoppe's effective ones, with their weighted bond lengths. An anion's charge is Bader's, with its hydrogens'. A face's anions are those down to 1.2 Å under its outer layer of cations.", "space_group_within_0.05_A": "P2_1", "its_cut_leaves_two_like_faces": true, "the_crystal": {"coordination": 6.8, "bond_A": 2.148, "bader_charge_e": 2.68, "anions": ["4 O on 3 cations at 2.12 Å, -1.33 e", "4 O on 4 cations at 2.19 Å, -1.35 e"]}, "layers_of_cations_from_the_top": {"coordination": [6.6, 6.3, 6.6, 6.6, 6.6, 6.6, 6.3, 6.6], "bond_A": [2.229, 2.15, 2.145, 2.142, 2.142, 2.144, 2.15, 2.228], "bader_charge_e": [2.64, 2.66, 2.68, 2.68, 2.68, 2.68, 2.66, 2.64]}, "spacings_between_them_A": [1.713, 1.987, 1.66, 2.018, 1.66, 1.986, 1.714], "their_changes_from_the_crystal's_percent": [7.0, -3.1, 3.7, -1.6, 3.7, -3.2, 7.1], "each_face's_anions_and_any_foreign_ones_inside": {"top": ["2 Cl on 1 cation at 2.53 Å, -0.66 e", "1 Cl on 2 cations at 2.62 Å, -0.69 e", "3 O on 3 cations at 2.09 Å, -1.30 e", "1 OH on 3 cations at 2.27 Å, -0.70 e", "1 OH2 on 1 cation at 2.20 Å, -0.01 e"], "bottom": ["2 Cl on 1 cation at 2.53 Å, -0.66 e", "1 Cl on 2 cations at 2.62 Å, -0.69 e", "3 O on 3 cations at 2.09 Å, -1.30 e", "1 OH on 3 cations at 2.27 Å, -0.70 e", "1 OH2 on 1 cation at 2.20 Å, -0.01 e"]}, "cell_A": [[5.085, 0.0, 0.0], [0.0, 7.31, 0.0], [0.0, 0.0, 31.5]], "fractional_positions": {"Cl": "0.6711 0.2624 0.7785; 0.0341 0.6932 0.7712; 0.1654 0.1484 0.7247; 0.6655 0.0976 0.2754; 0.5345 0.5527 0.2289; 0.1712 0.9831 0.2215", "H": "0.5748 0.9792 0.7718; 0.3557 0.8215 0.7662; 0.3461 0.5416 0.7366; 0.8457 0.7036 0.2635; 0.8564 0.4240 0.2338; 0.0752 0.2661 0.2282", "O": "0.5392 0.8586 0.7594; 0.4658 0.5353 0.7121; 0.9387 0.5072 0.6912; 0.6371 0.0141 0.6823; 0.1045 0.8105 0.6693; 0.5006 0.3089 0.6438; 0.5826 0.7001 0.6408; 0.0063 0.2547 0.6398; 0.5077 0.0129 0.5935; 0.0880 0.5991 0.5932; 0.0084 0.9782 0.5879; 0.5970 0.4861 0.5675; 0.1037 0.2813 0.5499; 0.4991 0.7815 0.5281; 0.6066 0.1630 0.5238; 0.9995 0.7561 0.5221; 0.4997 0.4893 0.4780; 0.1067 0.0823 0.4763; 0.9991 0.4638 0.4719; 0.6038 0.9641 0.4502; 0.0965 0.7593 0.4324; 0.5085 0.2673 0.4121; 0.5875 0.6464 0.4069; 0.0076 0.2322 0.4066; 0.5070 0.9908 0.3603; 0.0822 0.5447 0.3593; 0.0010 0.9364 0.3562; 0.6045 0.4351 0.3308; 0.1375 0.2312 0.3177; 0.4388 0.7384 0.3089; 0.9657 0.7102 0.2880; 0.0397 0.3867 0.2407", "Zr": "0.7583 0.7601 0.7037; 0.7217 0.2818 0.7007; 0.2401 0.5307 0.6497; 0.2690 0.0383 0.6459; 0.7587 0.2423 0.5869; 0.7441 0.7560 0.5827; 0.2497 0.0119 0.5338; 0.2497 0.5263 0.5304; 0.7497 0.7190 0.4697; 0.7496 0.2333 0.4663; 0.2442 0.4892 0.4174; 0.2589 0.0029 0.4132; 0.7692 0.2073 0.3541; 0.7403 0.7149 0.3504; 0.2219 0.9635 0.2993; 0.2582 0.4853 0.2964"}}, "run_times": ["a crystal's r²SCAN+rVV10 relaxation in VASP, with steps from PET-MAD, 2 runs (12 atoms): 274 to 1,361 s each on 16 vCPUs (AMD EPYC).", "a search of the faces with the learned potential PET-MAD, 5 runs (48 to 60 atoms): 100 to 408 s each on 16 vCPUs (AMD EPYC, Intel Xeon).", "a film's r²SCAN+rVV10 relaxation in VASP, with steps from PET-MAD, 4 runs (48 to 60 atoms): 347 to 805 s each on 16 vCPUs (AMD EPYC, Intel Xeon).", "relaxations with the learned potential PET-MAD, 5 runs (48 to 60 atoms): 28 to 105 s each on 8 vCPUs (AMD EPYC, Intel Xeon).", "a film's single points in VASP, in r²SCAN+rVV10, r²SCAN, PBEsol and the LDA, with Bader's charges by critic2, 2 runs (48 to 60 atoms): 791 to 1,068 s each on 16 vCPUs (AMD EPYC).", "a film's one-shot HSE06 single point in VASP, after one in r²SCAN+rVV10, 2 runs (48 to 60 atoms): 756 to 1,259 s each on 16 vCPUs (AMD EPYC).", "a crystal's single points in VASP, in r²SCAN+rVV10, r²SCAN, PBEsol and the LDA, with Bader's charges by critic2 (12 atoms): 159 s on 8 vCPUs (AMD EPYC).", "a crystal's one-shot HSE06 single point in VASP, after one in r²SCAN+rVV10, 3 runs (12 atoms): 171 to 278 s each on 8 vCPUs (AMD EPYC).", "a crystal's single points in VASP, in r²SCAN+rVV10, r²SCAN, PBEsol and the LDA, with Bader's charges by critic2, 2 runs (12 atoms): 179 to 240 s each on 16 vCPUs (AMD EPYC).", "a film's HSE06 single point in VASP, after one in r²SCAN+rVV10 (48 atoms): 3,651 s on 32 vCPUs (AMD EPYC).", "a crystal's HSE06 single point in VASP, after one in r²SCAN+rVV10 (12 atoms): 888 s on 32 vCPUs (AMD EPYC).", "a molecule's r²SCAN+rVV10 relaxation in VASP, and its single points in the other functionals (2 atoms): 239 s on 16 vCPUs (AMD EPYC)."]}